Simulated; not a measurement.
{"formula": "CsNaMnCl6", "space_group": "P312", "property": "Bader charges", "method": {"name": "r²SCAN+U+rVV10 (U = 1.7 eV on Mn), with Bader's analysis of the density", "program": "our DFT code", "known_error": "In our tests on over 100 crystals, our DFT code's and VASP's mean charges of an element differed by 0.01 e in the median, and by about 0.3 e at most, in perchlorates, where our DFT code's match a calculation with all the electrons."}, "notes": ["A Bader charge is not an oxidation state: in a salt it's usually smaller, and in an alloy it also counts how the atoms share the space.", "Our own script averages the atoms' charges, and gives any maximum of the density on a bond between two like atoms of a non-metal or metalloid to those atoms.", "The remaining notes are on the crystal's structure and ground state.", "In our tests on five chlorides and bromides, the gap in r²SCAN with a U was up to 1.5 eV too narrow.", "r²SCAN+U+rVV10 can choose the wrong magnetic order, or give one to a crystal that really has none."], "caution": "The crystal's structure or ground state is in some doubt; see the notes after the results.", "values": {"mean_charges_e": {"Cs": 0.9, "Na": 0.88, "Mn": 1.68, "Cl": -0.58}, "mean_basin_volumes_Å3": {"Cs": 38.8, "Na": 8.9, "Mn": 8.4, "Cl": 32.6}}, "structure": {"cell": {"a": 6.667, "c": 7.393}, "sites": [["Cs", "1a", 0, 0, 0], ["Na", "1d", "1/3", "2/3", 0.5], ["Mn", "1f", "2/3", "1/3", 0.5], ["Cl", "6l", 0.3917, 0.0499, 0.681]], "relaxed_in": "r²SCAN+U+rVV10 (U = 1.7 eV on Mn)", "starting_structure": "a calculated one from the Alexandria database"}, "ground_state": {"method": "r²SCAN+U+rVV10", "program": "our DFT code", "energy_above_hull_meV_per_atom": 85, "magnetic_order": "ferromagnetic", "kind_of_order_is_decided_in_this_method": false}, "notes_on_the_results": {"notes": ["The basins leave out 12% of the cell, where the density is under 0.001 electrons per bohr³.", "The remaining notes are on the crystal's structure and ground state.", "The magnetic order is undecided, since the lowest states are too close to rank with confidence."]}, "run_times": {"this_property": ["Our DFT code, r²SCAN+U+rVV10 single point with Bader charges (9 atoms, 150 k-points, spin-polarised): 79 s on 4 vCPUs (Intel Xeon)."]}}